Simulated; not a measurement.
{"formula": "KNi3AlSi3O10(OH)2", "space_group": "P1", "property": "Bader charges", "method": {"name": "r²SCAN+U (U = 2.4 eV on Ni), with Bader's analysis of the density", "program": "our DFT code", "known_error": "In our tests on over 100 crystals, our DFT code's and VASP's mean charges of an element differed by 0.01 e in the median, and by about 0.3 e at most, in perchlorates, where our DFT code's match a calculation with all the electrons."}, "notes": ["Sites are numbered by element in the order of the structure's list, and are given only where an element's atoms differ by 0.05 e or more.", "A Bader charge is not an oxidation state: in a salt it's usually smaller, and in an alloy it also counts how the atoms share the space.", "Our own script averages the atoms' charges, and gives any maximum of the density on a bond between two like atoms of a non-metal or metalloid to those atoms.", "The remaining notes are on the crystal's structure and ground state.", "In our tests on oxides of divalent Mn or Ni, the gap in r²SCAN with a U was mostly too narrow, by up to 1.8 eV.", "r²SCAN+U can choose the wrong magnetic order, or give one to a crystal that really has none."], "caution": "The crystal's structure or ground state is in some doubt; see the notes after the results.", "values": {"mean_charges_e": {"K": 0.9, "Ni": 1.37, "Al": 2.57, "H": 0.55, "Si": 3.33, "O": -1.55}, "charges_of_unlike_sites_e": {"O1": -1.23, "O2": -1.69, "O3": -1.54, "O4": -1.45, "O5": -1.69, "O6": -1.69, "O7": -1.69, "O8": -1.69, "O9": -1.51, "O10": -1.54, "O11": -1.69, "O12": -1.23}, "mean_basin_volumes_Å3": {"K": 21.2, "Ni": 8.6, "Al": 3.5, "H": 3.1, "Si": 2.8, "O": 15.3}}, "structure": {"cell": {"a": 5.287, "b": 5.288, "c": 10.414, "alpha": 80.18, "beta": 85.44, "gamma": 60.01}, "sites": [["K", "1a", 0.0064, -0.0077, 0.0076], ["Ni", "1a", 0.0013, 0.4936, 0.5286], ["Ni", "1a", 0.3357, 0.8193, 0.5285], ["Ni", "1a", 0.663, 0.1576, 0.5289], ["Al", "1a", 0.3375, 0.3983, 0.7942], ["H", "1a", 0.9878, 0.8944, 0.3297], ["H", "1a", 1.0034, 0.0952, 0.7155], ["Si", "1a", 0.3304, 0.2477, 0.2595], ["Si", "1a", 0.6704, 0.7305, 0.7978], ["Si", "1a", 0.664, 0.5821, 0.2594], ["O", "1a", 0.0017, 0.1257, 0.6219], ["O", "1a", -0.0036, 0.4376, 0.1997], ["O", "1a", 0.3325, 0.1927, 0.415], ["O", "1a", 0.3357, 0.4564, 0.6245], ["O", "1a", 0.4311, 0.6322, 0.8529], ["O", "1a", 0.4942, 0.9357, 0.1993], ["O", "1a", 0.498, 0.4334, 0.2006], ["O", "1a", 0.5921, 0.0312, 0.8527], ["O", "1a", 0.6674, 0.7861, 0.6368], ["O", "1a", 0.6672, 0.5301, 0.4148], ["O", "1a", 0.9911, 0.4711, 0.8523], ["O", "1a", 0.995, 0.8627, 0.4231]], "relaxed_in": "r²SCAN+U (U = 2.4 eV on Ni)", "starting_structure": "a calculated one from the Materials Project"}, "ground_state": {"method": "r²SCAN+U", "program": "our DFT code", "energy_above_hull_meV_per_atom": 0, "magnetic_order": "ferromagnetic", "kind_of_order_is_decided_in_this_method": false}, "notes_on_the_results": {"notes": ["The remaining notes are on the crystal's structure and ground state.", "The magnetic order is undecided, since the lowest states are too close to rank with confidence."]}, "run_times": {"this_property": ["Our DFT code, r²SCAN+U single point with Bader charges (22 atoms, 168 k-points, spin-polarised): 2.6 min on 16 vCPUs (Intel Xeon)."]}}